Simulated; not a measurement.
{"formula": "Ba2PbOsO6", "space_group": "P-1", "property": "magnetic ground state among collinear orders", "method": {"name": "r²SCAN", "program": "dft", "known_error": "On oxides and halides that come out as metals without a U in our tests, it told rightly whether a magnet has a net moment or is an antiferromagnet in 25 of 44, and gave moments to 32 of 38 that have no magnetic order. Its competing phases and elements may have used any of our builds. Put on one zero, their energies agreed within 0.13 meV per atom in nine of ten, but about one magnetic run in fifty ended in another state."}, "notes": ["The moments are spins alone, and a site's is that within a sphere whose radius is about 0.4 of its atom's shortest bond. That holds only a third to three quarters of a 4d or 5d ion's spin.", "A label such as O1 counts that element's sites, in the structure's order.", "The values with spin–orbit coupling rest on a further run, with no atom moved and the spins started along c. All the others leave it out.", "The polarisation is averaged over about 0.1 eV.", "The crystal's structure is within 0.1 Å of space group C2/m.", "Without a U, r²SCAN can turn an insulating oxide or halide with moments into a metal.", "The magnetic orders were compared without spin–orbit coupling, which is strong on Os, and can change which is lowest.", "r²SCAN can give a metal moments that are too large, or that the real one lacks, and can choose the wrong order."], "caution": "Some of these results are doubtful; see the notes after them.", "values": {"magnetic_order": "ferromagnetic", "kind_of_order_is_decided_in_this_method": true, "net_moment_μB_per_formula_unit": 2.0, "magnetisation_T": 0.15, "site_moments_μB": {"Os": 0.9, "O1": 0.08, "O3": 0.08, "O2": 0.05}, "spin_polarisation_at_fermi_level_percent": 100, "whole_band_gap_of_the_insulating_spin_eV": 0.95, "with_spin_orbit": {"sizes_of_spin_moments_μB": {"Os": 0.85}, "net_spin_moment_μB_per_formula_unit": 1.9}, "without_it_on_the_same_k_points": {"sizes_of_spin_moments_μB": {"Os": 0.9}, "net_spin_moment_μB_per_formula_unit": 2.0}, "list_of_orders": [{"order": "parallel spins", "energy_meV_per_magnetic_atom": 0}, {"order": "spins opposed in 1/6 of the Os–Os pairs at 5.99 Å", "energy_meV_per_magnetic_atom": 16.1}, {"order": "spins opposed in 1/3 of the Os–Os pairs at 5.99 Å", "energy_meV_per_magnetic_atom": 31}, {"order": "spins opposed in 2/3 of the Os–Os pairs at 5.99 Å", "energy_meV_per_magnetic_atom": 32}, {"order": "spins opposed in all of the Os–Os pairs at 5.99 Å", "energy_meV_per_magnetic_atom": 36}]}, "structure": {"cell": {"a": 6.006, "b": 6.012, "c": 6.119, "alpha": 118.57, "beta": 90.68, "gamma": 119.86}, "sites": [["Ba", "2i", 0.2468, 0.493, 0.7386], ["Pb", "1a", 0, 0, 0], ["Os", "1f", 0.5, 0, 0.5], ["O", "2i", 0.2262, 0.9895, 0.6676], ["O", "2i", 0.2888, 0.924, 0.2053], ["O", "2i", 0.319, 0.5573, 0.3279]], "relaxed_in": "r²SCAN", "starting_structure": "a calculated one, made by putting other elements into a structure from the Materials Project or the Crystallography Open Database and relaxing it with the learned potential PET-OMat"}, "ground_state": {"method": "r²SCAN", "program": "dft", "energy_above_hull_meV_per_atom": 49}, "notes_on_the_results": {"notes": ["By their coarse meshes of k-points, the list's energies can be several meV off.", "The crystal's relaxation began in space group R-3 with 10 atoms in the primitive cell, and didn't keep that symmetry.", "This is the lowest state found from eight collinear starts. The list's distances and energies, per Os, are from rougher runs with fewer k-points, on the structure to which parallel spins first relaxed. With the two compared states relaxed and with the full k-points, the best other state (spins opposed in 1/3 of the pairs at 5.99 Å) lies 6.1 meV per Os higher. The list leaves out the state without moments, which lies at +417.", "Parallel spins gain 12.9 meV per Os on leaving the crystal's symmetry, under which the electrons share a degenerate level's orbitals equally. That comes from filling some of those orbitals rather than others, together with the distortion, and mostly from the filling if the atoms hardly move.", "It is a half-metal, with its gap in the minority spin.", "Spin–orbit coupling takes the ground state's density of states at the Fermi level from 0.37 to 0.29 per eV per atom."]}}